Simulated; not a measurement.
{"material": "monolayer HfSe₂ on TiS₂", "family": "contacts to monolayer semiconductors", "design": {"channel": "HfSe2", "contact": "TiS2", "face": null}, "system": "monolayer HfSe₂ on TiS₂", "channel": "HfSe₂", "contact": "TiS₂", "contact_structure": "1T", "contact_face": "(0001)", "method": "One unstrained sheet on a slab of the contact, relaxed in r²SCAN+rVV10 by our DFT code, with 0.1 eV of Gaussian smearing, from a structure that the learned potential PET-MAD had chosen and relaxed. The free sheet's HSE06 band edges, with spin–orbit shifts from r²SCAN in VASP, are placed by the electrostatic potential at the sheet's innermost atoms. The values are the cells' weighted mean.", "check_against_measurements": {"summary": "Against published spectra of 18 monolayers on clean conductors (such as those of Bruix et al.), hole barriers were 0.20 eV off (root mean square, and 0.64 at worst), and the change from one channel to another 0.13 eV off, while three monolayer transistors' electron barriers (Xing et al. and Liu et al.) were 0.16 to 0.63 eV under the calculated ones. The change from one contact to another is much less sure: in those spectra it was 0.23 eV off, no better than predicting no change (0.20), and in devices, mostly of thicker flakes that were calculated as one sheet, it was 0.34 eV off against 0.42, a gain that rests on one laboratory's series, with only 5 of 14 large calculated changes measured at half their size or more. One more measured contact gave no result, as its relaxation didn't settle. A later comparison, with one spectrum each of MoSSe, WSSe, PtTe₂, phosphorene, arsenene and PbI₂ (such as that of Sakano et al.), was worse: their hole barriers were 0.38 eV off (0.73 for phosphorene), and a change of channel 0.41 eV, against 0.73 for predicting none. Beyond those, only the dichalcogenides of Mo and W, PtSe₂, InSe and GaSe were compared. The other properties, the metallic compounds and most of the other contacts weren't.", "properties": {"electron barrier": {"bar": "missed, with an error of 0.23 eV in a change of contact in spectra, against 0.20 for predicting no change, though it met the bar in devices and, over all the spectra, for a change of channel", "least_change_taken_as_resolved": "0.45 eV"}, "hole barrier": {"bar": "missed, with an error of 0.23 eV in a change of contact in spectra, against 0.20 for predicting no change, though it met the bar in devices and, over all the spectra, for a change of channel", "least_change_taken_as_resolved": "0.45 eV"}}, "failed": {"a barrier's change between two contacts, against spectra": "an error in a change of 0.23 eV, against a bar of 0.40 and 0.20 for predicting no change, though it beat that against devices"}}, "limits": "This is an ideal, clean and static contact to an undoped sheet, unlike a metal that is evaporated straight onto one. The free sheet's edges are moved rigidly, which leaves out the contact's screening of the gap and the mixing of their states. Barriers read from transistors can be far lower. Only pure Fe, Co and Ni have spin, and no charge density wave is looked for, though a contact's free top layer can relax into one. The sheet can shift one thin slab's work function by up to about 0.3 eV.", "definitions": "The electron barrier is the sheet's conduction edge less the Fermi level, and the hole barrier the Fermi level less its valence edge. The spacing is between the two facing planes of atoms. The work of separation parts the two without letting either relax.", "free_sheet": {"structure": "1T", "lattice_A": [3.754, 3.754], "ionisation_energy_eV": 5.908, "electron_affinity_eV": 4.772}, "values": {"electron_barrier_eV": 1.041, "hole_barrier_eV": 0.095, "work_function_of_slab_underside_eV": 5.979, "vacuum_level_change_on_adding_sheet_eV": -0.166, "rigid_work_of_separation_J_per_m2": 0.252, "spacing_between_outer_planes_A": 3.31}, "cells": [{"contact_thickness": "2 layers", "contact_strains": [-0.0077, -0.0077], "area_A2": 158.7, "weight": 0.572, "values": {"electron_barrier_eV": 1.037, "hole_barrier_eV": 0.099, "work_function_of_slab_underside_eV": 5.971, "vacuum_level_change_on_adding_sheet_eV": -0.161, "rigid_work_of_separation_J_per_m2": 0.255, "spacing_between_outer_planes_A": 3.307}, "largest_force_eV_per_A": 0.008, "structure_from_learned_potential": {"cell_A": [[-9.386, -9.754, 0.0], [3.754, -13.006, 0.0], [0.0, 0.0, 29.278]], "symbols": ["Hf", "Se", "Se", "Hf", "Se", "Se", "Hf", "Se", "Se", "Hf", "Se", "Se", "Hf", "Se", "Se", "Hf", "Se", "Se", "Hf", "Se", "Se", "Hf", "Se", "Se", "Hf", "Se", "Se", "Hf", "Se", "Se", "Hf", "Se", "Se", "Hf", "Se", "Se", "Hf", "Se", "Se", "S", "S", "S", "S", "S", "S", "S", "S", "S", "S", "S", "S", "S", "S", "S", "S", "Ti", "Ti", "Ti", "Ti", "Ti", "Ti", "Ti", "Ti", "Ti", "Ti", "Ti", "Ti", "Ti", "Ti", "Ti", "Ti", "S", "S", "S", "S", "S", "S", "S", "S", "S", "S", "S", "S", "S", "S", "S", "S", "S", "S", "S", "S", "S", "S", "S", "S", "S", "S", "S", "S", "S", "S", "S", "S", "Ti", "Ti", "Ti", "Ti", "Ti", "Ti", "Ti", "Ti", "Ti", "Ti", "Ti", "Ti", "Ti", "Ti", "Ti", "Ti", "S", "S", "S", "S", "S", "S", "S", "S", "S", "S", "S", "S", "S", "S", "S", "S"], "positions_A": [[-4.054, -20.148, 20.714], [-4.052, -17.976, 22.268], [-2.181, -19.066, 19.156], [-5.934, -16.891, 20.722], [-5.933, -14.719, 22.27], [-4.06, -15.806, 19.157], [-7.819, -13.64, 20.72], [-7.814, -11.471, 22.275], [-5.943, -12.557, 19.16], [-2.182, -16.896, 20.706], [-2.181, -14.726, 22.259], [-0.303, -15.814, 19.15], [-4.061, -13.644, 20.707], [-4.062, -11.478, 22.271], [-2.176, -12.561, 19.157], [-5.939, -10.396, 20.715], [-5.937, -8.225, 22.272], [-4.058, -9.319, 19.166], [-0.301, -13.649, 20.708], [-0.302, -11.481, 22.271], [1.584, -12.559, 19.162], [-2.182, -10.404, 20.72], [-2.189, -8.228, 22.276], [-0.298, -9.312, 19.185], [-4.064, -7.15, 20.715], [-4.063, -4.971, 22.265], [-2.185, -6.066, 19.173], [1.581, -10.397, 20.725], [1.578, -8.223, 22.278], [3.456, -9.303, 19.173], [-0.31, -7.145, 20.733], [-0.309, -4.965, 22.276], [1.566, -6.054, 19.183], [-2.187, -3.892, 20.714], [-2.181, -1.719, 22.266], [-0.307, -2.806, 19.162], [-0.302, -0.64, 20.713], [-0.295, 1.529, 22.273], [1.578, 0.446, 19.158], [-4.246, -17.062, 15.788], [-5.176, -13.809, 15.794], [-6.112, -10.548, 15.804], [-7.06, -7.296, 15.799], [-1.895, -14.612, 15.81], [-2.829, -11.35, 15.788], [-3.759, -8.101, 15.783], [-4.702, -4.857, 15.805], [0.445, -12.164, 15.784], [-0.482, -8.914, 15.746], [-1.409, -5.673, 15.766], [-2.357, -2.419, 15.804], [2.788, -9.735, 15.762], [1.862, -6.495, 15.751], [0.932, -3.242, 15.788], [-0.022, 0.02, 15.8], [-2.36, -16.513, 14.381], [-3.299, -13.258, 14.378], [-4.243, -10.003, 14.368], [-5.18, -6.754, 14.376], [-0.017, -14.073, 14.38], [-0.959, -10.82, 14.347], [-1.895, -7.564, 14.337], [-2.828, -4.313, 14.37], [2.329, -11.641, 14.358], [1.394, -8.385, 14.321], [0.462, -5.128, 14.342], [-0.48, -1.88, 14.377], [-4.708, -18.958, 14.359], [-5.639, -15.701, 14.355], [-6.58, -12.445, 14.372], [-7.524, -9.198, 14.382], [-3.758, -15.155, 12.949], [-4.706, -11.904, 12.951], [-5.652, -8.65, 12.952], [-2.825, -18.405, 12.95], [-1.427, -12.727, 12.946], [-2.372, -9.467, 12.93], [-3.31, -6.202, 12.94], [-0.486, -15.965, 12.955], [0.922, -10.292, 12.922], [-0.016, -7.019, 12.914], [-0.955, -3.764, 12.941], [1.859, -13.538, 12.949], [-6.102, -17.596, 12.925], [-7.043, -14.335, 12.935], [-7.991, -11.089, 12.954], [-5.173, -20.856, 12.944], [-4.224, -17.07, 9.846], [-5.162, -13.819, 9.846], [-6.101, -10.567, 9.846], [-7.04, -7.316, 9.846], [-1.877, -14.632, 9.846], [-2.816, -11.38, 9.846], [-3.754, -8.129, 9.846], [-4.693, -4.877, 9.846], [0.469, -12.193, 9.846], [-0.469, -8.942, 9.846], [-1.408, -5.69, 9.846], [-2.346, -2.439, 9.846], [2.816, -9.754, 9.846], [1.877, -6.503, 9.846], [0.939, -3.252, 9.846], [0.0, 0.0, 9.846], [-2.346, -16.528, 8.425], [-3.285, -13.277, 8.425], [-4.224, -10.025, 8.425], [-5.162, -6.774, 8.425], [0.0, -14.09, 8.425], [-0.939, -10.838, 8.425], [-1.877, -7.587, 8.425], [-2.816, -4.335, 8.425], [2.346, -11.651, 8.425], [1.408, -8.4, 8.425], [0.469, -5.148, 8.425], [-0.469, -1.897, 8.425], [-4.693, -18.967, 8.425], [-5.632, -15.715, 8.425], [-6.57, -12.464, 8.425], [-7.509, -9.212, 8.425], [-3.754, -15.174, 7.0], [-4.693, -11.922, 7.0], [-5.632, -8.671, 7.0], [-2.816, -18.425, 7.0], [-1.408, -12.735, 7.0], [-2.346, -9.483, 7.0], [-3.285, -6.232, 7.0], [-0.469, -15.986, 7.0], [0.939, -10.296, 7.0], [0.0, -7.045, 7.0], [-0.939, -3.793, 7.0], [1.877, -13.548, 7.0], [-6.101, -17.612, 7.0], [-7.04, -14.361, 7.0], [-7.978, -11.109, 7.0], [-5.162, -20.864, 7.0]]}, "structure_after_dft": {"cell_A": [[-9.386, -9.754, 0.0], [3.754, -13.006, 0.0], [0.0, 0.0, 29.278]], "symbols": ["Hf", "Se", "Se", "Hf", "Se", "Se", "Hf", "Se", "Se", "Hf", "Se", "Se", "Hf", "Se", "Se", "Hf", "Se", "Se", "Hf", "Se", "Se", "Hf", "Se", "Se", "Hf", "Se", "Se", "Hf", "Se", "Se", "Hf", "Se", "Se", "Hf", "Se", "Se", "Hf", "Se", "Se", "S", "S", "S", "S", "S", "S", "S", "S", "S", "S", "S", "S", "S", "S", "S", "S", "Ti", "Ti", "Ti", "Ti", "Ti", "Ti", "Ti", "Ti", "Ti", "Ti", "Ti", "Ti", "Ti", "Ti", "Ti", "Ti", "S", "S", "S", "S", "S", "S", "S", "S", "S", "S", "S", "S", "S", "S", "S", "S", "S", "S", "S", "S", "S", "S", "S", "S", "S", "S", "S", "S", "S", "S", "S", "S", "Ti", "Ti", "Ti", "Ti", "Ti", "Ti", "Ti", "Ti", "Ti", "Ti", "Ti", "Ti", "Ti", "Ti", "Ti", "Ti", "S", "S", "S", "S", "S", "S", "S", "S", "S", "S", "S", "S", "S", "S", "S", "S"], "positions_A": [[-4.053, -20.144, 20.608], [-4.048, -17.972, 22.161], [-2.18, -19.066, 19.041], [-5.93, -16.888, 20.613], [-5.928, -14.719, 22.166], [-4.061, -15.801, 19.041], [-7.811, -13.639, 20.612], [-7.811, -11.474, 22.17], [-5.939, -12.554, 19.049], [-2.179, -16.892, 20.589], [-2.174, -14.727, 22.151], [-0.301, -15.814, 19.029], [-4.053, -13.639, 20.598], [-4.053, -11.479, 22.166], [-2.173, -12.559, 19.041], [-5.933, -10.391, 20.61], [-5.934, -8.223, 22.169], [-4.055, -9.317, 19.053], [-0.297, -13.646, 20.591], [-0.298, -11.486, 22.163], [1.589, -12.557, 19.047], [-2.177, -10.396, 20.611], [-2.184, -8.227, 22.17], [-0.294, -9.311, 19.068], [-4.06, -7.142, 20.606], [-4.062, -4.969, 22.156], [-2.184, -6.068, 19.055], [1.582, -10.393, 20.616], [1.58, -8.223, 22.172], [3.459, -9.299, 19.061], [-0.304, -7.14, 20.621], [-0.308, -4.967, 22.167], [1.569, -6.051, 19.066], [-2.182, -3.89, 20.598], [-2.182, -1.724, 22.157], [-0.304, -2.805, 19.048], [-0.298, -0.638, 20.606], [-0.295, 1.527, 22.169], [1.581, 0.449, 19.05], [-4.242, -17.079, 15.751], [-5.172, -13.825, 15.752], [-6.105, -10.56, 15.756], [-7.052, -7.311, 15.755], [-1.888, -14.621, 15.781], [-2.822, -11.357, 15.747], [-3.746, -8.111, 15.738], [-4.688, -4.872, 15.772], [0.452, -12.168, 15.743], [-0.473, -8.923, 15.696], [-1.393, -5.686, 15.721], [-2.343, -2.43, 15.769], [2.792, -9.746, 15.714], [1.869, -6.511, 15.702], [0.943, -3.257, 15.739], [-0.015, 0.01, 15.752], [-2.351, -16.525, 14.364], [-3.292, -13.27, 14.349], [-4.232, -10.016, 14.329], [-5.17, -6.766, 14.343], [-0.009, -14.082, 14.358], [-0.949, -10.827, 14.308], [-1.886, -7.573, 14.294], [-2.818, -4.324, 14.342], [2.338, -11.65, 14.317], [1.401, -8.395, 14.274], [0.47, -5.141, 14.297], [-0.473, -1.89, 14.338], [-4.702, -18.964, 14.321], [-5.632, -15.709, 14.318], [-6.574, -12.455, 14.329], [-7.515, -9.206, 14.337], [-3.744, -15.168, 12.928], [-4.694, -11.916, 12.921], [-5.643, -8.657, 12.922], [-2.814, -18.411, 12.927], [-1.419, -12.743, 12.923], [-2.366, -9.477, 12.895], [-3.303, -6.208, 12.91], [-0.48, -15.975, 12.939], [0.927, -10.306, 12.884], [-0.008, -7.029, 12.872], [-0.951, -3.774, 12.91], [1.862, -13.552, 12.922], [-6.089, -17.608, 12.888], [-7.03, -14.347, 12.899], [-7.982, -11.102, 12.92], [-5.166, -20.867, 12.91], [-4.224, -17.07, 9.97], [-5.162, -13.819, 9.97], [-6.101, -10.567, 9.97], [-7.04, -7.316, 9.97], [-1.877, -14.632, 9.97], [-2.816, -11.38, 9.97], [-3.754, -8.129, 9.97], [-4.693, -4.877, 9.97], [0.469, -12.193, 9.97], [-0.469, -8.942, 9.97], [-1.408, -5.69, 9.97], [-2.346, -2.439, 9.97], [2.816, -9.754, 9.97], [1.877, -6.503, 9.97], [0.939, -3.252, 9.97], [0.0, 0.0, 9.97], [-2.346, -16.528, 8.555], [-3.285, -13.277, 8.555], [-4.224, -10.025, 8.555], [-5.162, -6.774, 8.555], [0.0, -14.09, 8.555], [-0.939, -10.838, 8.555], [-1.877, -7.587, 8.555], [-2.816, -4.335, 8.555], [2.346, -11.651, 8.555], [1.408, -8.4, 8.555], [0.469, -5.148, 8.555], [-0.469, -1.897, 8.555], [-4.693, -18.967, 8.555], [-5.632, -15.715, 8.555], [-6.57, -12.464, 8.555], [-7.509, -9.212, 8.555], [-3.754, -15.174, 7.137], [-4.693, -11.922, 7.137], [-5.632, -8.671, 7.137], [-2.816, -18.425, 7.137], [-1.408, -12.735, 7.137], [-2.346, -9.483, 7.137], [-3.285, -6.232, 7.137], [-0.469, -15.986, 7.137], [0.939, -10.296, 7.137], [0.0, -7.045, 7.137], [-0.939, -3.793, 7.137], [1.877, -13.548, 7.137], [-6.101, -17.612, 7.137], [-7.04, -14.361, 7.137], [-7.978, -11.109, 7.137], [-5.162, -20.864, 7.137]]}}, {"contact_thickness": "2 layers", "contact_strains": [0.0103, 0.0103], "area_A2": 195.32, "weight": 0.428, "values": {"electron_barrier_eV": 1.046, "hole_barrier_eV": 0.09, "work_function_of_slab_underside_eV": 5.991, "vacuum_level_change_on_adding_sheet_eV": -0.172, "rigid_work_of_separation_J_per_m2": 0.249, "spacing_between_outer_planes_A": 3.314}, "largest_force_eV_per_A": 0.004, "structure_from_learned_potential": {"cell_A": [[15.018, 0.0, 0.0], [-7.509, 13.006, 0.0], [0.0, 0.0, 29.075]], "symbols": ["Hf", "Se", "Se", "Hf", "Se", "Se", "Hf", "Se", "Se", "Hf", "Se", "Se", "Hf", "Se", "Se", "Hf", "Se", "Se", "Hf", "Se", "Se", "Hf", "Se", "Se", "Hf", "Se", "Se", "Hf", "Se", "Se", "Hf", "Se", "Se", "Hf", "Se", "Se", "Hf", "Se", "Se", "Hf", "Se", "Se", "Hf", "Se", "Se", "Hf", "Se", "Se", "S", "S", "S", "S", "S", "S", "S", "S", "S", "S", "S", "S", "S", "S", "S", "S", "S", "S", "S", "Ti", "Ti", "Ti", "Ti", "Ti", "Ti", "Ti", "Ti", "Ti", "Ti", "Ti", "Ti", "Ti", "Ti", "Ti", "Ti", "Ti", "Ti", "Ti", "S", "S", "S", "S", "S", "S", "S", "S", "S", "S", "S", "S", "S", "S", "S", "S", "S", "S", "S", "S", "S", "S", "S", "S", "S", "S", "S", "S", "S", "S", "S", "S", "S", "S", "S", "S", "S", "S", "Ti", "Ti", "Ti", "Ti", "Ti", "Ti", "Ti", "Ti", "Ti", "Ti", "Ti", "Ti", "Ti", "Ti", "Ti", "Ti", "Ti", "Ti", "Ti", "S", "S", "S", "S", "S", "S", "S", "S", "S", "S", "S", "S", "S", "S", "S", "S", "S", "S", "S"], "positions_A": [[3.644, 9.506, 20.514], [3.647, 11.677, 22.074], [5.532, 10.593, 18.972], [1.767, 12.756, 20.521], [1.773, 14.932, 22.075], [3.644, 13.839, 18.972], [-0.104, 16.008, 20.522], [-0.105, 18.186, 22.074], [1.771, 17.097, 18.962], [-1.987, 19.266, 20.52], [-1.986, 21.436, 22.074], [-0.11, 20.352, 18.962], [7.404, 9.506, 20.52], [7.405, 11.681, 22.074], [9.279, 10.593, 18.961], [5.523, 12.758, 20.522], [5.522, 14.933, 22.074], [7.4, 13.851, 18.972], [3.646, 16.011, 20.516], [3.648, 18.182, 22.07], [5.527, 17.095, 18.962], [1.766, 19.26, 20.513], [1.772, 21.433, 22.072], [3.65, 20.34, 18.968], [11.152, 9.505, 20.514], [11.156, 11.679, 22.07], [13.028, 10.596, 18.968], [9.279, 12.757, 20.515], [9.278, 14.929, 22.074], [11.159, 13.844, 18.962], [7.4, 16.012, 20.519], [7.403, 18.185, 22.071], [9.279, 17.09, 18.961], [5.525, 19.259, 20.515], [5.524, 21.434, 22.068], [7.407, 20.352, 18.968], [14.91, 9.509, 20.515], [14.909, 11.679, 22.073], [16.788, 10.596, 18.961], [13.032, 12.761, 20.515], [13.033, 14.929, 22.074], [14.917, 13.848, 18.964], [11.15, 16.006, 20.521], [11.153, 18.184, 22.072], [13.034, 17.096, 18.985], [9.28, 19.259, 20.512], [9.28, 21.434, 22.07], [11.156, 20.348, 18.96], [-4.339, 11.635, 15.623], [-3.95, 8.218, 15.606], [-1.175, 10.26, 15.606], [1.585, 12.321, 15.626], [-0.793, 6.837, 15.606], [1.98, 8.888, 15.622], [4.74, 10.954, 15.603], [-0.389, 3.416, 15.626], [2.381, 5.474, 15.615], [5.147, 7.522, 15.616], [7.905, 9.577, 15.625], [0.001, -0.013, 15.602], [2.77, 2.056, 15.615], [5.536, 4.102, 15.579], [8.303, 6.151, 15.614], [5.926, 0.685, 15.614], [8.693, 2.73, 15.615], [11.46, 4.79, 15.622], [11.868, 1.367, 15.603], [-3.143, 10.038, 14.214], [-2.764, 6.61, 14.214], [0.017, 8.653, 14.214], [2.771, 10.714, 14.219], [0.408, 5.235, 14.222], [3.178, 7.295, 14.215], [5.936, 9.346, 14.225], [0.807, 1.81, 14.226], [3.563, 3.877, 14.198], [6.345, 5.924, 14.203], [9.098, 7.98, 14.217], [-6.307, 11.394, 14.219], [3.961, 0.448, 14.216], [6.728, 2.495, 14.199], [9.5, 4.55, 14.218], [-0.379, 12.087, 14.223], [9.895, 1.138, 14.224], [12.664, 3.192, 14.217], [5.544, 12.769, 14.192], [-2.366, 11.861, 12.823], [-1.973, 8.437, 12.821], [0.795, 10.492, 12.824], [3.552, 12.545, 12.819], [1.188, 7.065, 12.822], [3.954, 9.122, 12.824], [6.724, 11.169, 12.819], [1.578, 3.645, 12.82], [4.348, 5.705, 12.813], [7.118, 7.757, 12.82], [-5.136, 9.808, 12.822], [1.978, 0.222, 12.824], [4.742, 2.272, 12.812], [7.518, 4.33, 12.813], [10.277, 6.384, 12.822], [7.91, 0.902, 12.82], [10.674, 2.961, 12.823], [-1.578, 5.013, 12.824], [13.839, 1.598, 12.819], [-4.347, 11.637, 9.793], [-3.952, 8.214, 9.793], [-1.186, 10.268, 9.793], [1.581, 12.321, 9.793], [-0.79, 6.845, 9.793], [1.976, 8.899, 9.793], [4.742, 10.952, 9.793], [-0.395, 3.423, 9.793], [2.371, 5.476, 9.793], [5.138, 7.53, 9.793], [7.904, 9.583, 9.793], [0.0, 0.0, 9.793], [2.766, 2.054, 9.793], [5.533, 4.107, 9.793], [8.299, 6.161, 9.793], [5.928, 0.684, 9.793], [8.695, 2.738, 9.793], [11.461, 4.792, 9.793], [11.856, 1.369, 9.793], [-3.162, 10.04, 8.397], [-2.766, 6.617, 8.397], [0.0, 8.671, 8.397], [2.766, 10.724, 8.397], [0.395, 5.248, 8.397], [3.162, 7.302, 8.397], [5.928, 9.355, 8.397], [0.79, 1.825, 8.397], [3.557, 3.879, 8.397], [6.323, 5.932, 8.397], [9.09, 7.986, 8.397], [-6.323, 11.409, 8.397], [3.952, 0.456, 8.397], [6.718, 2.51, 8.397], [9.485, 4.564, 8.397], [-0.395, 12.093, 8.397], [9.88, 1.141, 8.397], [12.647, 3.194, 8.397], [5.533, 12.778, 8.397], [-2.371, 11.865, 7.0], [-1.976, 8.442, 7.0], [0.79, 10.496, 7.0], [3.557, 12.55, 7.0], [1.186, 7.073, 7.0], [3.952, 9.127, 7.0], [6.718, 11.18, 7.0], [1.581, 3.651, 7.0], [4.347, 5.704, 7.0], [7.114, 7.758, 7.0], [-5.138, 9.811, 7.0], [1.976, 0.228, 7.0], [4.742, 2.282, 7.0], [7.509, 4.335, 7.0], [10.275, 6.389, 7.0], [7.904, 0.913, 7.0], [10.671, 2.966, 7.0], [-1.581, 5.02, 7.0], [13.832, 1.597, 7.0]]}, "structure_after_dft": {"cell_A": [[15.018, 0.0, 0.0], [-7.509, 13.006, 0.0], [0.0, 0.0, 29.075]], "symbols": ["Hf", "Se", "Se", "Hf", "Se", "Se", "Hf", "Se", "Se", "Hf", "Se", "Se", "Hf", "Se", "Se", "Hf", "Se", "Se", "Hf", "Se", "Se", "Hf", "Se", "Se", "Hf", "Se", "Se", "Hf", "Se", "Se", "Hf", "Se", "Se", "Hf", "Se", "Se", "Hf", "Se", "Se", "Hf", "Se", "Se", "Hf", "Se", "Se", "Hf", "Se", "Se", "S", "S", "S", "S", "S", "S", "S", "S", "S", "S", "S", "S", "S", "S", "S", "S", "S", "S", "S", "Ti", "Ti", "Ti", "Ti", "Ti", "Ti", "Ti", "Ti", "Ti", "Ti", "Ti", "Ti", "Ti", "Ti", "Ti", "Ti", "Ti", "Ti", "Ti", "S", "S", "S", "S", "S", "S", "S", "S", "S", "S", "S", "S", "S", "S", "S", "S", "S", "S", "S", "S", "S", "S", "S", "S", "S", "S", "S", "S", "S", "S", "S", "S", "S", "S", "S", "S", "S", "S", "Ti", "Ti", "Ti", "Ti", "Ti", "Ti", "Ti", "Ti", "Ti", "Ti", "Ti", "Ti", "Ti", "Ti", "Ti", "Ti", "Ti", "Ti", "Ti", "S", "S", "S", "S", "S", "S", "S", "S", "S", "S", "S", "S", "S", "S", "S", "S", "S", "S", "S"], "positions_A": [[3.648, 9.51, 20.449], [3.65, 11.674, 22.016], [5.536, 10.594, 18.907], [1.771, 12.761, 20.465], [1.775, 14.933, 22.017], [3.644, 13.838, 18.907], [-0.101, 16.012, 20.459], [-0.104, 18.183, 22.016], [1.772, 17.102, 18.896], [-1.982, 19.27, 20.459], [-1.986, 21.434, 22.016], [-0.108, 20.354, 18.898], [7.406, 9.51, 20.465], [7.408, 11.681, 22.016], [9.282, 10.592, 18.897], [5.527, 12.762, 20.462], [5.523, 14.932, 22.016], [7.4, 13.855, 18.908], [3.65, 16.016, 20.449], [3.649, 18.178, 22.015], [5.53, 17.1, 18.897], [1.77, 19.264, 20.457], [1.773, 21.431, 22.019], [3.651, 20.342, 18.908], [11.157, 9.512, 20.46], [11.156, 11.681, 22.015], [13.029, 10.597, 18.908], [9.283, 12.762, 20.45], [9.283, 14.927, 22.017], [11.162, 13.844, 18.896], [7.404, 16.016, 20.465], [7.405, 18.183, 22.019], [9.279, 17.092, 18.899], [5.527, 19.264, 20.46], [5.527, 21.433, 22.016], [7.41, 20.354, 18.908], [14.915, 9.512, 20.46], [14.911, 11.679, 22.019], [16.787, 10.596, 18.897], [13.036, 12.765, 20.457], [13.037, 14.928, 22.016], [14.919, 13.847, 18.899], [11.156, 16.012, 20.46], [11.157, 18.182, 22.016], [13.036, 17.098, 18.917], [9.284, 19.264, 20.458], [9.285, 21.434, 22.015], [11.155, 20.347, 18.895], [-4.34, 11.634, 15.596], [-3.948, 8.22, 15.578], [-1.175, 10.26, 15.578], [1.584, 12.322, 15.597], [-0.796, 6.838, 15.577], [1.977, 8.892, 15.595], [4.738, 10.954, 15.578], [-0.389, 3.417, 15.597], [2.375, 5.477, 15.593], [5.146, 7.527, 15.593], [7.902, 9.579, 15.598], [0.002, -0.012, 15.577], [2.765, 2.056, 15.593], [5.536, 4.104, 15.565], [8.305, 6.153, 15.594], [5.926, 0.681, 15.593], [8.694, 2.728, 15.592], [11.461, 4.792, 15.596], [11.867, 1.37, 15.578], [-3.161, 10.038, 14.189], [-2.765, 6.611, 14.19], [0.005, 8.668, 14.189], [2.766, 10.718, 14.195], [0.4, 5.244, 14.204], [3.165, 7.298, 14.193], [5.934, 9.353, 14.198], [0.79, 1.824, 14.198], [3.555, 3.872, 14.194], [6.324, 5.934, 14.195], [9.09, 7.981, 14.207], [-6.316, 11.404, 14.195], [3.954, 0.454, 14.193], [6.726, 2.505, 14.194], [9.488, 4.559, 14.193], [-0.393, 12.093, 14.204], [9.882, 1.134, 14.198], [12.649, 3.196, 14.195], [5.536, 12.774, 14.188], [-2.367, 11.867, 12.805], [-1.974, 8.439, 12.8], [0.794, 10.494, 12.803], [3.554, 12.547, 12.802], [1.192, 7.066, 12.805], [3.953, 9.124, 12.807], [6.723, 11.172, 12.802], [1.581, 3.648, 12.803], [4.35, 5.705, 12.804], [7.119, 7.757, 12.804], [-5.137, 9.808, 12.805], [1.98, 0.223, 12.807], [4.742, 2.276, 12.804], [7.516, 4.33, 12.804], [10.272, 6.385, 12.806], [7.908, 0.906, 12.803], [10.674, 2.965, 12.807], [-1.578, 5.015, 12.804], [13.838, 1.598, 12.802], [-4.347, 11.637, 9.861], [-3.952, 8.214, 9.861], [-1.186, 10.268, 9.861], [1.581, 12.321, 9.861], [-0.79, 6.845, 9.861], [1.976, 8.899, 9.861], [4.742, 10.952, 9.861], [-0.395, 3.423, 9.861], [2.371, 5.476, 9.861], [5.138, 7.53, 9.861], [7.904, 9.583, 9.861], [0.0, 0.0, 9.861], [2.766, 2.054, 9.861], [5.533, 4.107, 9.861], [8.299, 6.161, 9.861], [5.928, 0.684, 9.861], [8.695, 2.738, 9.861], [11.461, 4.792, 9.861], [11.856, 1.369, 9.861], [-3.162, 10.04, 8.47], [-2.766, 6.617, 8.47], [0.0, 8.671, 8.47], [2.766, 10.724, 8.47], [0.395, 5.248, 8.47], [3.162, 7.302, 8.47], [5.928, 9.355, 8.47], [0.79, 1.825, 8.47], [3.557, 3.879, 8.47], [6.323, 5.932, 8.47], [9.09, 7.986, 8.47], [-6.323, 11.409, 8.47], [3.952, 0.456, 8.47], [6.718, 2.51, 8.47], [9.485, 4.564, 8.47], [-0.395, 12.093, 8.47], [9.88, 1.141, 8.47], [12.647, 3.194, 8.47], [5.533, 12.778, 8.47], [-2.371, 11.865, 7.077], [-1.976, 8.442, 7.077], [0.79, 10.496, 7.077], [3.557, 12.55, 7.077], [1.186, 7.073, 7.077], [3.952, 9.127, 7.077], [6.718, 11.18, 7.077], [1.581, 3.651, 7.077], [4.347, 5.704, 7.077], [7.114, 7.758, 7.077], [-5.138, 9.811, 7.077], [1.976, 0.228, 7.077], [4.742, 2.282, 7.077], [7.509, 4.335, 7.077], [10.275, 6.389, 7.077], [7.904, 0.913, 7.077], [10.671, 2.966, 7.077], [-1.581, 5.02, 7.077], [13.832, 1.597, 7.077]]}}], "notes_on_the_results": {"notes": ["in the slab's own method the sheet's valence edge lies at −0.09 eV from the Fermi level, so with 0.1 eV of smearing holes enter that band and hold the Fermi level there; the hole barrier uses HSE06's edge with its spin–orbit shift, which lies at −0.01 eV from that one"]}, "run_times": ["starting structure from the learned potential PET-MAD, 2 runs (135 to 162 atoms): 48 to 49 s each on 16 vCPUs (AMD EPYC).", "r²SCAN+rVV10 relaxation in our DFT code, 2 runs (135 to 162 atoms): 444 to 1,319 s each on 60 vCPUs (AMD EPYC).", "r²SCAN+rVV10 single point in our DFT code, 2 runs (135 to 162 atoms): 282 to 386 s each on 60 vCPUs (AMD EPYC).", "r²SCAN+rVV10 single points on the whole and its two parts in our DFT code, 2 runs (135 to 162 atoms): 176 to 336 s each on 60 vCPUs (AMD EPYC, Intel Xeon)."]}